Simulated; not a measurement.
{"formula": "AgSiTeO6", "space_group": "C2/c", "property": "refractive index and optical absorption", "method": {"name": "r²SCAN by independent particles, moved to HSE06's gap, without excitons, local fields, phonons or spin–orbit coupling", "program": "dft", "known_error": "We have no test on magnets, and in our tests on 54 other crystals with direct gaps over 1.2 eV, it missed the refractive index measured below the gap by 3% on average."}, "notes": ["The onsets share the error of HSE06's gap. We have no test on such magnets, and in our tests on 44 magnetic insulators of 3d metals HSE06 missed the measured gap by 0.7 eV on average.", "The remaining notes are on the crystal's structure and ground state.", "r²SCAN can choose the wrong magnetic order, or give one to a crystal that really has none."], "caution": "Some of these results are doubtful; see the notes after them.", "structure": {"cell": {"a": 4.928, "b": 8.588, "c": 9.678, "beta": 93.06}, "sites": [["Ag", "4a", 0, 0, 0], ["Si", "4e", 0, 0.3031, 0.25], ["Te", "4e", 0, 0.6387, 0.25], ["O", "8f", 0.1368, 0.4622, 0.3555], ["O", "8f", 0.1818, 0.1618, 0.3582], ["O", "8f", 0.216, 0.213, 0.8521]], "relaxed_in": "r²SCAN", "starting_structure": "a calculated one from the Alexandria database"}, "values": {"refractive_index_at_long_wavelengths": 2.33, "electronic_permittivity": 5.43, "refractive_index_at_589_nm": 3.19, "refractive_index_at_589_nm_by_polarisation": {"along b": 2.68, "at 36° from a": 3.0, "at 39° from c": 3.79}, "birefringence_at_long_wavelengths": 0.368, "birefringence_at_589_nm": 1.107, "abbe_number": null, "onset_of_direct_absorption_at_1_per_μm_eV": 2.22, "onset_above_band_gap_eV": 0.1, "onset_of_direct_absorption_at_10_per_μm_eV": 2.28, "direct_absorption_at_589_nm_per_μm": 0, "efficiency_of_an_ideal_solar_cell_0.5_μm_thick_by_direct_absorption_percent": 17.4}, "ground_state": {"method": "r²SCAN", "program": "dft", "energy_above_hull_meV_per_atom": 69, "magnetic_order": "antiferromagnetic", "kind_of_order_is_decided_in_this_method": false}, "notes_on_the_results": {"notes": ["Every transition is moved up by 1.39 eV, which makes the least direct gap 2.18 eV, as in HSE06. The band gap in HSE06 is 2.11 eV, and without phonons nothing is absorbed between the two.", "The transition across r²SCAN's least direct gap is forbidden or nearly so: its Kane energy 2|p|²/m is under 0.01 eV. No transition at that point up to 3.0 eV higher has a mean Kane energy of 1 eV.", "The polarisations' onsets lie close together: their spread, from where one reaches 1 per μm to where all do, is 0.02 eV.", "Up to 9 eV, the mean ε₂, smoothed by 0.1 eV, has peaks of 14 at 2.4 eV, 2.9 at 4.2 eV and 1.7 at 6.6 eV.", "The mean index doesn't rise from 656 nm to 486, where it is 2.80 and 1.77, so it has no Abbe number.", "Sunlight (AM1.5G) offers 12.2 mA/cm² above the band gap of 2.11 eV, of which a film 500 nm thick on a mirror, with no reflection at its front, absorbs 10.4 by direct transitions. With only the radiative loss of a perfect absorber with that gap, a film's efficiency would be 17.4%. That is as uncertain as the absorption near the edge.", "The shift exceeds the gap that it corrects, so the strength of the absorption near the edge is uncertain. Where that absorption is strong, the index is uncertain too, even at long wavelengths. In a magnet one shift for all transitions is crude, and those within an ion's own shell, which colour many such crystals, are missing. If p, d or f levels of Te form a band edge, spin–orbit coupling mixes them, which can brighten a weak or forbidden transition, though not one that parity forbids.", "The remaining notes are on the crystal's structure and ground state.", "The crystal's relaxation began in space group P-31c with 18 atoms in the primitive cell, and didn't keep that symmetry.", "The magnetic order is undecided, since the states that were compared may fill their orbitals differently.", "Against the structure on which the magnetic orders were first compared, the lowest one's relaxation strains the crystal by up to 3.0% and shifts atoms by up to 0.28 Å.", "Without a U, the gap in r²SCAN of a compound with moments on an open d shell can be several times too narrow."]}, "run_times": {"this_property": ["HSE06 single point with band energies (36 atoms, 20 k-points, bands at 10 k-points, spin-polarised): 97 s on 16 vCPUs (AMD EPYC).", "r²SCAN single point with independent-particle optics (36 atoms, 384 k-points, 245 bands, k·p interpolation between the k-points, spin-polarised): 5.2 min on 16 vCPUs (AMD EPYC).", "r²SCAN single point with independent-particle optics (36 atoms, 384 k-points, 1 k-point for the optics, 45 empty bands, spin-polarised): 3.6 min on 16 vCPUs (AMD EPYC).", "Together these used 2.8 vCPU-hours."]}}